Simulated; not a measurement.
{"formula": "FeNiSi2", "space_group": "Cm", "property": "plasma frequency and Fermi velocity", "method": {"name": "r²SCAN", "program": "The DFT code and BoltzTraP2 26.3.1", "known_error": "In our tests on 28 metals, its plasma frequencies missed the measured ones by 13% in the median and were mostly too high, most of all in the magnets Fe and FeSn, at 1.7 and 2.6 times the measured."}, "notes": ["BoltzTraP2 interpolated the bands from 644 irreducible k-points. The sums over the Fermi surface are at 300 K, without spin–orbit coupling. The plasma frequency is Drude's, unscreened. All electrons are taken to have one mean free path λ, which isn't calculated. Correlations that make electrons heavier are left out.", "These are the figures of the magnetic order that is given, and can change much with that order.", "The remaining notes are on the crystal's structure and ground state.", "r²SCAN puts the magnetic metals Cr, Fe and Co too low in energy beside many of their compounds, so one that has been made can seem unstable, most of all where that element is among its competing phases.", "r²SCAN can give a metal moments that are too large, or that the real one lacks, and can choose the wrong order."], "values": {"plasma_frequency_eV": 2.69, "rms_fermi_velocity_1e5_m_per_s": 4.74, "resistivity_times_mean_free_path_1e-16_ohm_m2": 34.8, "lowest_plasma_frequency_eV": 1.58, "highest_plasma_frequency_eV": 3.27, "resistivity_times_mean_free_path_along_best_axis_1e-16_ohm_m2": 25.2, "resistivity_times_mean_free_path_along_worst_axis_1e-16_ohm_m2": 85.4}, "structure": {"cell": {"a": 8.138, "b": 2.843, "c": 3.892, "beta": 105.24}, "sites": [["Fe", "2a", 0, 0, 0], ["Ni", "2a", 0.2318, 0, 0.6139], ["Si", "2a", 0.4929, 0, 0.4834], ["Si", "2a", 0.7337, 0, 0.1173]], "relaxed_in": "r²SCAN", "starting_structure": "a calculated one from the Alexandria database"}, "ground_state": {"method": "r²SCAN", "program": "dft", "energy_above_hull_meV_per_atom": 71, "magnetic_order": "antiferromagnetic"}, "notes_on_the_results": {"notes": ["The plasma frequency is 3.27 eV at 6° from c, 2.93 along b and 1.58 at 6° from the normal to the bc plane, with a root mean square of 2.69. On their own k-mesh, these sums have 0.13 states per eV and atom at the Fermi level.", "The resistivity times λ is 25.2 × 10⁻¹⁶ Ω m² at 4° from c, 28.7 along b and 85.4 at 4° from the normal to the bc plane, with a harmonic mean of 34.8.", "The remaining notes are on the crystal's structure and ground state.", "The crystal lies 71 meV per atom above another structure of this formula, one from our own calculations in space group R3."]}, "run_times": {"this_property": ["r²SCAN single point with band energies, 3 runs (8 atoms, 2,720 k-points, spin-polarised): from 52 s (bands at 230 k-points) to 66 s (bands at 320 k-points) on 16 vCPUs, summing to 3.0 min.", "BoltzTraP2, band interpolation and Boltzmann transport, 2 runs (8 atoms, 6 bands): 4 s (230 irreducible k-points) and 6 s (644 irreducible k-points) on 4 vCPUs (AMD EPYC).", "Together these used 48 vCPU-minutes."]}}